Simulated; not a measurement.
{"formula": "Ba2CuMgFe2F14", "space_group": "C2/c", "property": "relaxed structure and formation energy", "method": {"name": "r²SCAN+U (U = 2.5 eV on Fe)", "program": "dft", "known_error": "On oxides and halides with a U in our tests, it missed measured formation enthalpies by 0.03 eV per atom and volumes by 1% on average. Its competing phases and elements may have used any of our builds. Put on one zero, their energies agreed within 0.13 meV per atom in nine of ten, but about one magnetic run in fifty ended in another state."}, "notes": ["A learned potential took the relaxation's first steps, and DFT finished it. No distortion of lower symmetry was looked for, except any that an order of spins or orbitals brings, so the crystal may be unstable against one.", "The hull is built from a list of measured and predicted phases of these elements, in the same method. Most of those were relaxed by a learned potential and then loosely by DFT, which in a few left the potential's cell as it was.", "The energies of the metals with a U, and of O₂, F₂ and Cl₂, each have a shift that is fitted to measured formation enthalpies.", "In our tests on fluorides of Cr and Co, the method favoured the metal's higher valence by about 0.2 eV per metal atom, which bears on the energy above the hull.", "A label such as F1 counts that element's sites, in the structure's order.", "r²SCAN+U can choose the wrong magnetic order, or give one to a crystal that really has none."], "caution": "Some of these results are doubtful; see the notes after them.", "structure": {"cell": {"a": 13.946, "b": 5.197, "c": 14.492, "beta": 91.5}, "sites": [["Ba", "8f", 0.1862, 0.4267, 0.121], ["Cu", "4a", 0, 0, 0], ["Mg", "4e", 0, 0.9419, 0.25], ["Fe", "8f", 0.1173, 0.4821, 0.3728], ["F", "8f", 0.0058, 0.3839, 0.6634], ["F", "8f", 0.0488, 0.0669, 0.1213], ["F", "8f", 0.0768, 0.3069, 0.4845], ["F", "8f", 0.1078, 0.1913, 0.2888], ["F", "8f", 0.1374, 0.2167, 0.9534], ["F", "8f", 0.1682, 0.3041, 0.7749], ["F", "8f", 0.2473, 0.4011, 0.4072]], "relaxed_in": "r²SCAN+U (U = 2.5 eV on Fe)", "before_relaxation": {"source": "a calculated one from the Materials Project", "space_group": "C2/c", "cell": {"a": 14.183, "b": 5.279, "c": 14.781, "beta": 91.93}, "sites": [["Ba", "8f", 0.1875, 0.4218, 0.124], ["Cu", "4a", 0, 0, 0], ["Mg", "4e", 0, 0.9358, 0.25], ["Fe", "8f", 0.1194, 0.4779, 0.3728], ["F", "8f", 0.0046, 0.3937, 0.6622], ["F", "8f", 0.0478, 0.0675, 0.1216], ["F", "8f", 0.0782, 0.301, 0.4847], ["F", "8f", 0.1082, 0.1901, 0.2881], ["F", "8f", 0.1415, 0.2324, 0.9548], ["F", "8f", 0.167, 0.3035, 0.7758], ["F", "8f", 0.2468, 0.3966, 0.4005]]}}, "values": {"formation_energy_eV_per_atom": -3.183, "energy_above_hull_meV_per_atom": 23, "band_gap_eV": 1.72, "gap_is_direct": true, "least_direct_gap_eV": 1.72, "density_g_per_cm3": 4.68, "volume_Å3_per_atom": 13.12, "magnetic_order": "ferrimagnetic", "kind_of_order_is_decided_in_this_method": false, "net_moment_μB_per_formula_unit": 9.0, "dimensions_of_bonding": 3, "is_polar": false, "nearest_neighbours_Å": {"Cu–F": 1.9, "Fe–F": 1.91, "Mg–F": 2.05, "Ba–F": 2.65}, "neighbours": {"Ba": "10 F at 2.65 to 2.96 Å [2 more F at 3.36 to 3.41 Å]", "Cu": "6 F (2 at 1.90, 2 at 1.94 and 2 at 2.34 Å) [CuF₆ octahedron, uneven bonds, angles 84 to 96°]", "Mg": "8 F (2 at 2.05, 4 at 2.11 and 2 at 2.69 Å)", "Fe": "6 F at 1.91 to 1.97 Å [FeF₆ octahedron, angles 84 to 98°]", "F1 and F4": "1 Fe at 1.91 to 1.94 Å, 1 Mg at 2.05 to 2.11 Å and 1 Ba at 2.79 to 2.96 Å", "F2": "1 Cu at 1.90 Å, 1 Mg at 2.11 Å and 1 Ba at 2.68 Å", "F3": "1 Cu at 1.94 Å, 1 Fe at 1.95 Å (Cu–F–Fe 131°) and 1 Ba at 2.83 Å", "F5": "1 Fe at 1.97 Å, 1 Cu at 2.34 Å (Fe–F–Cu 117°) and 2 Ba at 2.73 and 2.81 Å", "F6": "1 Fe at 1.95 Å, 2 Ba at 2.65 and 2.77 Å and 1 Mg at 2.69 Å", "F7": "1 Fe at 1.91 Å and 2 Ba at 2.67 and 2.92 Å"}, "shortest_distances_of_other_pairs_Å": {"Mg–Fe": 3.38, "Cu–Fe": 3.54, "Ba–Fe": 3.58, "Cu–Mg": 3.64, "Ba–Cu": 3.81}, "lowest_mixture_of_other_formulas": [{"formula": "BaFeF5", "space_group": "P2_1/c", "share_of_atoms": 0.7, "formation_energy_eV_per_atom": -3.359, "structure_is_from": "the Materials Project"}, {"formula": "CuF2", "space_group": "P2_1/c", "share_of_atoms": 0.15, "formation_energy_eV_per_atom": -1.847, "structure_is_from": "the Materials Project"}, {"formula": "MgF2", "space_group": "P4_2/mnm", "share_of_atoms": 0.15, "formation_energy_eV_per_atom": -3.849, "structure_is_from": "the Materials Project"}], "energy_above_that_mixture_meV_per_atom": 23}, "notes_on_the_results": {"notes": ["Through its 10 F, Ba shares a face with 1 Fe, edges with 1 Ba, 1 Cu, 2 Mg and 2 Fe, and corners with 4 Ba, 2 Cu, 1 Mg and 2 Fe. Through its 6 F, Cu shares edges with 2 Ba, and corners with 4 Ba, 2 Mg and 4 Fe. Through its 8 F, Mg shares edges with 4 Ba and 2 Fe, and corners with 2 Ba, 2 Cu and 2 Fe. Through its 6 F, Fe shares a face with 1 Ba, edges with 2 Ba and 1 Mg, and corners with 2 Ba, 2 Cu and 1 Mg.", "The formation energy is relative to bcc Ba, fcc Cu, hcp Mg, Fe's fitted energy and F₂'s fitted energy.", "No other structure of this formula was found to lie lower.", "The magnetic order is undecided, since the lowest states are too close to rank with confidence.", "Occupations of the d shells' natural orbitals, out of 1 for each spin, with U = 2.5 eV on Fe: Fe, majority 1.00, 0.99 × 4 and minority 0.21, 0.20, 0.08 × 2, 0.07.", "The band gap is direct, at the zone-boundary point k = (1, 0, 0). Both edges of the gap belong to the majority spin. Here k is in the reciprocal axes of the conventional cell.", "The crystal has moments on Cu, which has no U, and in our tests on such compounds the gap in r²SCAN+U was typically a third of HSE06's."]}, "run_times": {"relaxation_and_ground_state": ["The learned potential PET-OMat, first guess at the structure, which DFT may not use (40 atoms): 15 s on 4 vCPUs (AMD EPYC).", "r²SCAN+U single point, 25 runs: from 13 s (40 atoms, 24 k-points, light settings) to 1.9 min (80 atoms, 12 k-points, spin-polarised, light settings) on 16 vCPUs, summing to 14 min.", "r²SCAN+U relaxation, 3 runs (spin-polarised): from 34 s (40 atoms, 24 k-points, 4 steps) to 67 s (80 atoms, 12 k-points, 4 steps) on 16 vCPUs (AMD EPYC), summing to 2.3 min.", "r²SCAN+U single point with band energies, 2 runs (40 atoms, 80 k-points, spin-polarised): 59 s (bands at 18 k-points) and 1.7 min (bands at 52 k-points) on 16 vCPUs (AMD EPYC).", "Together these used 5.1 vCPU-hours."]}}